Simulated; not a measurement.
{"formula": "NaIn5Br6", "space_group": "C2/m", "property": "spin–orbit splittings at the band edges", "method": {"name": "r²SCAN with spin–orbit coupling", "program": "dft", "known_error": "In our tests on 11 semiconductors with no atom heavier than tellurium, r²SCAN's split-off energies were typically 5% under the measured ones (in Carrier and Wei, arXiv:cond-mat/0403409), while its gaps are usually too narrow, and its spin splittings have had only one test against measurement (Sakano et al., arXiv:1205.3005)."}, "notes": ["The bands, and so the gap, were made self-consistent with spin–orbit coupling, with no atom moved.", "The crystal has an inversion, which with time reversal keeps every level twofold, so no band's spins are split.", "Coordinates of k are in the reciprocal axes of the conventional cell.", "The remaining notes are on the crystal's structure and ground state.", "The gap of a halide in r²SCAN+rVV10 is typically 25 to 35% too narrow, by our tests."], "caution": "The crystal's structure or ground state is in some doubt; see the notes after the results.", "values": {"r²SCAN_gap_without_the_coupling_eV": 1.25, "r²SCAN_gap_with_the_coupling_eV": 1.23, "valence_top_at": "zone-boundary point k = (0.5, 0.5, −0.5)", "conduction_bottom_at": "Γ", "valence_spin_splitting_meV": 0, "valence_spin_splitting_coefficient_α_eV_Å": 0, "conduction_spin_splitting_meV": 0, "conduction_spin_splitting_coefficient_α_eV_Å": 0}, "structure": {"cell": {"a": 8.271, "b": 11.753, "c": 7.918, "beta": 101.97}, "sites": [["Na", "2a", 0, 0, 0], ["In", "2d", 0, 0.5, 0.5], ["In", "4g", 0, 0.3561, 0], ["In", "4h", 0, 0.1981, 0.5], ["Br", "4i", 0.1916, 0, 0.6933], ["Br", "8j", 0.205, 0.1659, 0.2048]], "relaxed_in": "r²SCAN+rVV10", "starting_structure": "a calculated one from the Alexandria database"}, "ground_state": {"method": "r²SCAN+rVV10", "program": "dft", "energy_above_hull_meV_per_atom": 50, "magnetic_order": "none"}, "notes_on_the_results": {"notes": ["Without the coupling, neither edge is a threefold level that lies clear of the other bands, so no split-off energy is given.", "The remaining notes are on the crystal's structure and ground state.", "The crystal's relaxation moved far from the starting structure."]}, "run_times": {"this_property": ["r²SCAN single point (12 atoms, 24 k-points): 4 s on 4 vCPUs (AMD EPYC).", "r²SCAN single point (12 atoms, 135 k-points): 11 s on 16 vCPUs (Intel Xeon).", "r²SCAN single point with band energies (12 atoms, 24 k-points, bands at 75 k-points): 7 s on 16 vCPUs (Intel Xeon).", "r²SCAN single point with band energies (12 atoms, 24 k-points, bands at 30 k-points): 7 s on 4 vCPUs (AMD EPYC).", "r²SCAN+SOC single point with band energies (12 atoms, 24 k-points, with a search for the band edges over many further k-points): 15 s on 16 vCPUs (Intel Xeon).", "Together these used 9.5 vCPU-minutes."]}}